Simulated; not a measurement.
{"formula": "AgV(SO4)2", "space_group": "R-3", "property": "Bader charges", "method": {"name": "r²SCAN+U (U = 1 eV on V), with Bader's analysis of the density", "program": "our DFT code", "known_error": "In our tests on over 100 crystals, our DFT code's and VASP's mean charges of an element differed by 0.01 e in the median, and by about 0.3 e at most, in perchlorates, where our DFT code's match a calculation with all the electrons."}, "notes": ["A Bader charge is not an oxidation state: in a salt it's usually smaller, and in an alloy it also counts how the atoms share the space.", "Our own script averages the atoms' charges, and gives any maximum of the density on a bond between two like atoms of a non-metal or metalloid to those atoms.", "The remaining notes are on the crystal's structure and ground state.", "In our tests on oxides, the gap in r²SCAN with a U missed measured ones by 0.5 eV on average, and was about as often too wide as too narrow.", "r²SCAN+U can choose the wrong magnetic order, or give one to a crystal that really has none."], "caution": "The crystal's structure or ground state is in some doubt; see the notes after the results.", "structure": {"cell": {"a": 4.747, "c": 21.765}, "sites": [["Ag", "3a", 0, 0, 0], ["V", "3b", 0, 0, 0.5], ["S", "6c", 0, 0, 0.2451], ["O", "6c", 0, 0, 0.3118], ["O", "18f", 0.0215, 0.305, 0.2216]], "relaxed_in": "r²SCAN+U (U = 1 eV on V)", "starting_structure": "a calculated one from the Alexandria database"}, "values": {"mean_charges_e": {"Ag": 0.81, "V": 2.08, "S": 4.09, "O": -1.38}, "mean_basin_volumes_Å3": {"Ag": 19.7, "V": 7.9, "S": 3.4, "O": 13.4}}, "ground_state": {"method": "r²SCAN+U", "program": "our DFT code", "energy_above_hull_meV_per_atom": 7, "magnetic_order": "ferromagnetic", "kind_of_order_is_decided_in_this_method": false}, "notes_on_the_results": {"notes": ["The remaining notes are on the crystal's structure and ground state.", "The crystal lies 7 meV per atom above another structure of this formula, one from the Materials Project in space group C2/m.", "The magnetic order is undecided, since the lowest states are too close to rank with confidence."]}, "run_times": {"this_property": ["Our DFT code, r²SCAN+U single point with Bader charges (12 atoms, 256 k-points, spin-polarised): 13 s on 16 vCPUs (AMD EPYC)."]}}